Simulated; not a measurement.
{"fragment": "Co(CO)", "formula": "CoCO", "covered_by": "Si*, 18 in the cell, or 16.1 a nm²", "face": "CoSi₂(111)", "about": "Part of a network of reactions for the thermal atomic layer deposition of CoSi2 on itself. The slab was cut from the crystal at rev-vdW-DF2's lattice (a = 5.349 Å), and is 10.7 Å thick, with its lowest 50% of atoms held and Si outermost. In rev-vdW-DF2 it had the lowest surface energy of 18 endings of 9 low-index faces that aren't polar, each in its smallest cell, at chemical potentials midway between those of the film's equilibria with its two neighbouring solids. In rev-vdW-DF2's tests of this slab with Cl, CO and an adatom, a finer k-mesh than the energies' moved an energy of adsorption by up to 0.02 eV (1.6%), a wider cell (where the site was the same) by 0.01 eV (1.2%), and more held layers by 0.09 eV (7.5%), where the percentages are of those energies' mean size.", "method": "Plane-wave PAW DFT in our DFT code. rev-vdW-DF2 made the structures and vibrations, from starts that learned potentials proposed, and r²SCAN+rVV10, optB88-vdW and RPBE are single points on those structures. optB88-vdW is close kin to rev-vdW-DF2, so their agreement shows little. RPBE has no dispersion, so it binds large fragments too weakly, to the slab and to each other. A star marks what is adsorbed. Energies are electronic, with no zero-point energy unless they say so. PET-MAD ran with D3 dispersion. The slab is Co36Si72, with its lowest 54 atoms held, in a cell of 1.12 nm² by 30 Å, with a dipole correction. Its k-mesh is 2×2 shifted for structures and 3×3 shifted for energies, which are extrapolated from a Gaussian smearing of 0.2 eV. Each energy had a search for lower electronic states. rev-vdW-DF2's also tested for a magnet, and the other methods have spin only where it found one. In a bond or a structure the slab's atoms are marked (s) and the layer's (l), and z is from the slab's highest atom under the layer alone. Atoms count as bonded within 1.22 times the sum of their covalent radii plus 0.1 Å, and hollows of different stacking aren't told apart. Wavenumbers are with the slab held still, so by the reduced mass the stretch of a bond to one of its atoms is too low, by up to about half where that atom is much the lighter. The layer is held still too, so the stretch of a heavy atom's bond to one of its light atoms can be several times too low. The layer serves as the surface. Its atoms stay near their places in the lowest arrangement found in which all touch the slab, and none of the slab's moves by over about 1.8 Å. Each energy is taken against that layer alone. Whatever the equation names is added to the whole layer. Whether such a layer would form, or last at a process's temperature, isn't tested here.", "the_layer_alone_in_rev-vdW-DF2": {"copies_by_their_bonds": {"Si to 1 Si": 9, "Si to 1 Co and 3 Si": 9}, "contacts_of_bonding_length_between_copies": {"Si–Si": 27}}, "known_errors": ["Against 9 binding energies of H, O and small molecules on Ru, Rh and Ir, derived from measurements, the mean absolute error was 0.33 eV (29% of the mean size) in rev-vdW-DF2, 0.49 (43%) in r²SCAN+rVV10, 0.33 (29%) in optB88-vdW and 0.29 (25%) in RPBE. In rev-vdW-DF2, all of them were too strong. RPBE's error is mostly that of NH₃ and two alkanes, which it binds too weakly or not at all. In rev-vdW-DF2, 7 differences between them of over 0.2 eV (0.61 on average) were 25% off, and 100% had the right sign. So rev-vdW-DF2 missed our pass mark (0.2 eV and 25%, with differences under 50% off and 85% right in sign). Trends between faces are barely tested. No measured case had a halogen, a precursor or a large ligand, or was on Mo or a compound.", "In all 26 whole reactions that were checked against tabulated enthalpies (of metal halides, carbonyls and RuO₄), all four methods put the way from the gaseous precursor to the film too far uphill, by a mean 1.6 to 1.9 eV a molecule (47% to 57% of the mean size). Their spread doesn't show this error, and how it's shared among the steps is unknown.", "That check is of clean faces. Among spectators only two values were checked, water's binding among O on Ru and CO's barrier to burning among O on Rh (with 0.44 of a layer, against the measured 0.5), and the mean absolute error was 0.18 eV (20% of the mean size) in rev-vdW-DF2, 0.33 (37%) in r²SCAN+rVV10, 0.18 (21%) in optB88-vdW and 0.27 (30%) in RPBE. These are too few for a pass.", "A lower arrangement may exist. A fragment that is no step's reactant has seldom had such a start.", "Of 161 random states and tops on covered faces, a search twice as long from another seed found one lower by over 0.1 eV for 29 (18%), by 1.12 eV at most, and only a higher one for 25. It found one for 1 of the 2 that had none.", "In 14 random cases with no spin in the narrower cells, VASP's r²SCAN+rVV10 gave the saddles' heights over their two ends within 0.008 eV of this program's on average (1.0% of their mean size), and 0.04 eV at worst."], "search": "The learned potential PET-MAD relaxed 112 starts, and then 64 changes to the lowest. Another learned potential relaxed the lowest again, with more starts. DFT relaxed 3 of the proposed structures.", "reaction": "Co(solid) + CH4(g) + H2O(g) → Co(CO)* + 3 H2(g)", "its_energy_eV": {"covered": {"rev-vdW-DF2": 1.21, "r²SCAN+rVV10": 1.6, "optB88-vdW": 1.13, "RPBE": 1.36, "range": "0.47 eV, 35% of their mean size (0.47 eV without RPBE)", "signs": "agree"}, "clean": {"rev-vdW-DF2": 0.5, "r²SCAN+rVV10": 0.84, "optB88-vdW": 0.44, "RPBE": 0.65}}, "rise_from_the_clean_face_eV": {"rev-vdW-DF2": 0.71, "r²SCAN+rVV10": 0.75, "optB88-vdW": 0.69, "RPBE": 0.71, "range": "0.06 eV, 8% of their mean size (0.06 eV without RPBE)", "signs": "agree"}, "in_rev-vdW-DF2": {"bonded": "Co to 4 Si", "bonded_on_the_clean_face": "Co to 3 Co and 4 Si", "bonds_to_the_slab_Å": {"Co1–Si(l)": [2.16, 2.26, 2.26, 2.26]}, "own_bonds_Å": {"Co1–C2": 1.77, "C2–O3": 1.16}, "bader_charge_e": -0.46, "bader_charges_e": {"Co1": -0.23, "C2": 0.88, "O3": -1.1}, "work_function_eV": {"the_layer_alone": 5.13, "with_it": 5.37}, "wavenumbers_cm-1": "38 40 191 193 210 415 416 511 1992", "structure_Å": "Co1 0.00 0.00 3.46; C2 -0.03 0.02 5.23; O3 -0.05 0.04 6.38; Si(l) 0.00 0.00 1.30; Si(l) 0.00 2.10 2.63; Si(l) -1.82 -1.05 2.63; Si(l) 1.82 -1.05 2.63"}, "run_times": ["a search for a fragment's layers with the learned potential PET-MAD (134 atoms): 4,875 s on 16 vCPUs (AMD EPYC).", "anneals by molecular dynamics, and relaxations with a learned potential, and not DFT (126 atoms): 145 s on one shared H100.", "relaxations with a learned potential, and not DFT, 2 runs (126 to 129 atoms): 2 to 28 s each on one shared H100.", "rev-vdW-DF2 relaxation of a slab in our DFT code, 6 runs (126 to 129 atoms): 55 to 248 s each on 16 vCPUs (AMD EPYC, Intel Xeon).", "rev-vdW-DF2 single point on a slab in our DFT code, with a search for lower electronic states, 4 runs (126 to 129 atoms): 33 to 470 s each on 16 vCPUs (AMD EPYC, Intel Xeon).", "a search for a fragment's poses with the learned potential PET-MAD (129 atoms): 1,236 s on 16 vCPUs (Intel Xeon).", "r²SCAN+rVV10 single point on a slab in our DFT code, with a search for lower electronic states, 2 runs (126 to 129 atoms): 220 to 591 s each on 16 vCPUs (AMD EPYC, Intel Xeon).", "optB88-vdW single point on a slab in our DFT code, with a search for lower electronic states, 2 runs (126 to 129 atoms): 64 to 67 s each on 16 vCPUs (AMD EPYC).", "RPBE single point on a slab in our DFT code, with a search for lower electronic states, 2 runs (126 to 129 atoms): 60 to 173 s each on 16 vCPUs (AMD EPYC, Intel Xeon).", "rev-vdW-DF2 force constants of an adsorbate by finite differences in our DFT code (129 atoms): 467 s on 16 vCPUs (AMD EPYC)."]}